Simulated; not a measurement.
{"formula": "Y2ZrIr3", "space_group": "P-3m1", "property": "relaxed structure and formation energy", "method": {"name": "r²SCAN", "program": "our DFT code", "known_error": "On alloys and other crystals with few anions or none in our tests, it missed measured formation enthalpies by 0.05 eV per atom and volumes by 1.5% on average. Its competing phases and elements may have used any of our builds. Put on one zero, their energies agreed within 0.13 meV per atom in nine of ten, but about one magnetic run in fifty ended in another state."}, "notes": ["A learned potential took the relaxation's first steps, and DFT finished it. No distortion of lower symmetry was looked for, except any that an order of spins or orbitals brings, so the crystal may be unstable against one.", "The values with spin–orbit coupling rest on a further run, with no atom moved. All the others leave it out. In our tests on six compounds, our DFT code and VASP differed by 0.01 eV per atom on average in the coupling's effect on the formation energy.", "The hull is built from a list of measured and predicted phases of these elements, in the same method. Most of those were relaxed by a learned potential and then loosely by DFT, which in a few left the potential's cell as it was.", "In our tests the cohesive energies of 22 transition metals missed by 0.4 eV per atom on average, and a compound carries its elements' errors in proportion.", "The states at the Fermi level are averaged over about 0.1 eV.", "A label such as Ir1 counts that element's sites, in the structure's order.", "The formation energy is relative to hcp Y (ferromagnetic in r²SCAN, unlike the real metal; the moments lower that metal by about 40 meV per Y atom), ω-Zr (lower in r²SCAN than its usual form) and fcc Ir."], "caution": "Some of these results are doubtful; see the notes after them.", "structure": {"cell": {"a": 4.753, "c": 5.909}, "sites": [["Y", "2d", "1/3", "2/3", 0.3378], ["Zr", "1a", 0, 0, 0], ["Ir", "1b", 0, 0, 0.5], ["Ir", "2d", "1/3", "2/3", 0.8593]], "relaxed_in": "r²SCAN", "before_relaxation": {"source": "a calculated one from the Alexandria database", "space_group": "P-3m1", "cell": {"a": 4.782, "c": 5.93}, "sites": [["Y", "2d", "1/3", "2/3", 0.3373], ["Zr", "1a", 0, 0, 0], ["Ir", "1b", 0, 0, 0.5], ["Ir", "2d", "1/3", "2/3", 0.8563]]}}, "values": {"formation_energy_eV_per_atom": -0.856, "energy_above_hull_meV_per_atom": 65, "cohesive_energy_eV_per_atom": 6.74, "band_gap_eV": 0.0, "states_at_fermi_level_per_eV_per_atom": 0.56, "unenhanced_sommerfeld_coefficient_mJ_per_K2_per_mol_of_atoms": 1.32, "density_g_per_cm3": 12.15, "volume_Å3_per_atom": 19.27, "magnetic_order": "none", "formation_energy_with_spin_orbit_eV_per_atom": -0.834, "band_gap_with_spin_orbit_eV": 0.0, "states_at_fermi_level_with_spin_orbit_per_eV_per_atom": 0.59, "dimensions_of_bonding": 3, "is_polar": false, "nearest_neighbours_Å": {"Y–Ir": 2.83, "Zr–Ir": 2.87}, "neighbours": {"Y": "8 Ir at 2.83 to 3.08 Å, 3 Y at 3.35 Å and 3 Zr at 3.39 Å", "Zr": "8 Ir (6 at 2.87 and 2 at 2.95 Å) and 6 Y at 3.39 Å", "Ir1": "6 Y at 2.91 Å, 2 Zr at 2.95 Å and 6 Ir at 3.47 Å", "Ir2": "5 Y (1 at 2.83, 3 at 2.98 and 1 at 3.08 Å), 3 Zr at 2.87 Å and 6 Ir (3 at 3.21 and 3 at 3.47 Å)"}, "lowest_mixture_of_other_formulas": [{"formula": "Y4Ir3", "space_group": "R-3m", "share_of_atoms": 0.467, "formation_energy_eV_per_atom": -0.859, "structure_is_from": "Alexandria"}, {"formula": "ZrIr", "space_group": "Cmcm", "share_of_atoms": 0.333, "formation_energy_eV_per_atom": -0.972, "structure_is_from": "the Materials Project"}, {"formula": "YIr2", "space_group": "Fd-3m", "share_of_atoms": 0.2, "formation_energy_eV_per_atom": -0.872, "structure_is_from": "the Materials Project"}], "energy_above_that_mixture_meV_per_atom": 43}, "notes_on_the_results": {"notes": ["The crystal lies 65 meV per atom above another structure of this formula, one built by analogy with a form of Y₂MnIr₃, in space group P6_3/mmc. That structure has a formation energy of −0.922 eV per atom and 19.4 Å³ per atom, and is listed with 12 atoms in its primitive cell. On its own mesh of k-points, that structure's gap is zero in r²SCAN.", "No lower state came from starting with parallel or opposed spins. The first, coarse run had moments, which died in the relaxation."]}, "run_times": {"relaxation_and_ground_state": ["The learned potential PET-MAD, first guess at the structure, which DFT may not use (6 atoms): 10 s on 4 vCPUs (Intel Xeon).", "Our DFT code, r²SCAN single point, 10 runs: from 7 s (6 atoms, 288 k-points, light settings) to 34 s (12 atoms, 144 k-points, spin-polarised, light settings) on 4 vCPUs (Intel Xeon), summing to 3.1 min.", "Our DFT code, r²SCAN single point (12 atoms, 144 k-points, spin-polarised, light settings): 13 s on 16 vCPUs (Intel Xeon).", "Our DFT code, r²SCAN relaxation, 2 runs (6 atoms, 448 k-points, spin-polarised, 5 steps): 15 to 18 s each on 16 vCPUs (Intel Xeon).", "Our DFT code, r²SCAN single point with band energies (6 atoms, 448 k-points, bands at 227 k-points): 22 s on 4 vCPUs (Intel Xeon).", "Our DFT code, r²SCAN single point with density of states (6 atoms, 144 k-points, 1,152-point k-mesh for the density of states): 14 s on 4 vCPUs (Intel Xeon).", "Our DFT code, r²SCAN+SOC single point with density of states (6 atoms, 144 k-points, 1,152-point k-mesh for the density of states): 11 s on 16 vCPUs (Intel Xeon).", "Together these used 31 vCPU-minutes."]}}